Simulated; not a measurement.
{"formula": "Li2VO2(PO4)", "space_group": "Pna2_1", "property": "relaxed structure and formation energy", "method": {"name": "r²SCAN", "program": "dft", "known_error": "On oxides and halides in our tests, it missed measured formation enthalpies by 0.07 eV per atom and volumes by 1% on average. Its competing phases and elements may have used any of our builds. Put on one zero, their energies agreed within 0.13 meV per atom in nine of ten, but about one magnetic run in fifty ended in another state."}, "notes": ["A learned potential took the relaxation's first steps, and DFT finished it. No distortion of lower symmetry was looked for, except any that an order of spins or orbitals brings, so the crystal may be unstable against one.", "The hull is built from a list of measured and predicted phases of these elements, in the same method. Most of those were relaxed by a learned potential and then loosely by DFT, which in a few left the potential's cell as it was.", "In our tests the cohesive energies of 22 transition metals missed by 0.4 eV per atom on average, and a compound carries its elements' errors in proportion.", "A label such as Li1 counts that element's sites, in the structure's order.", "The formation energy is relative to bcc Li, bcc V, black P (measured enthalpies usually start from red P or else from white P, which lies higher) and O₂ molecules.", "Our list of phases has no other structure of this formula, so none was compared.", "In a chromate or an alkali metal's vanadate, the gap in r²SCAN can be too wide, as four were by 15 to 23% in our tests."], "structure": {"cell": {"a": 10.295, "b": 4.63, "c": 8.52}, "sites": [["Li", "4a", 0.0885, 0.0262, 0], ["Li", "4a", 0.1317, 0.5343, 0.2976], ["V", "4a", 0.1094, 0.481, 0.6792], ["P", "4a", 0.2181, 0.0827, 0.4809], ["O", "4a", 0.0121, 0.2992, 0.1501], ["O", "4a", 0.0489, 0.2564, 0.8064], ["O", "4a", 0.0817, 0.232, 0.4894], ["O", "4a", 0.2125, 0.7361, 0.1182], ["O", "4a", 0.215, 0.757, 0.49], ["O", "4a", 0.221, 0.6876, 0.8236]], "relaxed_in": "r²SCAN", "before_relaxation": {"source": "a calculated one from the Materials Project", "space_group": "Pna2_1", "cell": {"a": 10.506, "b": 4.702, "c": 8.651}, "sites": [["Li", "4a", 0.0873, 0.0216, 0], ["Li", "4a", 0.1339, 0.534, 0.2971], ["V", "4a", 0.1109, 0.4826, 0.6794], ["P", "4a", 0.2185, 0.0848, 0.4822], ["O", "4a", 0.0114, 0.2973, 0.149], ["O", "4a", 0.0492, 0.2551, 0.8062], ["O", "4a", 0.0837, 0.2346, 0.4887], ["O", "4a", 0.2134, 0.7386, 0.1184], ["O", "4a", 0.2152, 0.7612, 0.4915], ["O", "4a", 0.2202, 0.6882, 0.8264]]}}, "values": {"formation_energy_eV_per_atom": -2.522, "energy_above_hull_meV_per_atom": 4, "cohesive_energy_eV_per_atom": 5.35, "band_gap_eV": 3.55, "gap_is_direct": false, "least_direct_gap_eV": 3.59, "density_g_per_cm3": 3.14, "volume_Å3_per_atom": 10.15, "magnetic_order": "none", "dimensions_of_bonding": 3, "is_polar": true, "nearest_neighbours_Å": {"P–O": 1.51, "V–O": 1.63, "Li–O": 1.96}, "neighbours": {"Li1": "6 O (5 at 1.96 to 2.29 and 1 at 2.56 Å) [LiO₆ octahedron, uneven bonds, angles 64 to 110°]", "Li2": "6 O at 1.97 to 2.22 Å [LiO₆ octahedron, uneven bonds, angles 68 to 101°]", "V": "6 O (2 at 1.63 and 4 at 1.94 to 2.33 Å, the nearest two 102° apart) [VO₆ octahedron, uneven bonds, angles 69 to 104°]", "P": "4 O at 1.51 to 1.57 Å", "O1 and O2": "1 V at 1.63 Å and 2 Li at 1.96 to 2.10 Å", "O3 and O4": "1 P at 1.54 to 1.57 Å, 1 V at 2.01 to 2.22 Å and 2 Li at 1.97 to 2.21 Å", "O5": "1 P at 1.51 Å, 2 Li at 2.12 and 2.29 Å and 1 V at 2.33 Å", "O6": "1 P at 1.56 Å, 1 V at 1.94 Å (P–O–V 129°) and 2 Li at 2.22 and 2.56 Å"}, "shortest_distances_of_other_pairs_Å": {"Li–V": 2.68, "Li–P": 2.76, "Li–Li": 3.36}, "lowest_mixture_of_other_formulas": [{"formula": "Li3PO4", "space_group": "Pmn2_1", "share_of_atoms": 0.533, "formation_energy_eV_per_atom": -2.588, "structure_is_from": "the Materials Project"}, {"formula": "VO(PO4)", "space_group": "P4/n", "share_of_atoms": 0.233, "formation_energy_eV_per_atom": -2.433, "structure_is_from": "the Materials Project"}, {"formula": "V2O5", "space_group": "P4/n", "share_of_atoms": 0.233, "formation_energy_eV_per_atom": -2.478, "structure_is_from": "our own calculations"}], "energy_above_that_mixture_meV_per_atom": 4}, "notes_on_the_results": {"notes": ["Through its 6 O, Li1 shares edges with 1 Li, 1 V and 1 P, and corners with 4 Li (Li–O–Li 115 to 125°), 4 V and 2 P. Through its 6 O, Li2 shares edges with 1 Li, 2 V and 1 P, and corners with 4 Li (Li–O–Li 115 to 125°), 2 V and 2 P. Through its 6 O, V shares edges with 3 Li and 1 P, and corners with 6 Li and 2 P. Through its 4 O, P shares edges with 2 Li and 1 V, and corners with 4 Li and 2 V.", "The V₂O₅ in the mixture lies 12 meV per atom below a measured form, which is in space group Pmmn (COD 2020756).", "The relaxed crystal is itself among the listed phases, one from the Materials Project, and the Materials Project or the COD lists a sample in its space group.", "No moments survive from a start with parallel spins.", "The band gap is indirect, from the zone-boundary point k = (0.5, 0, 0) to a point near k = (0.5, 0.5, 0.17). The least direct gap lies at a point near k = (0.44, 0.48, 0.22). Here k is in the reciprocal axes of the conventional cell."]}, "run_times": {"relaxation_and_ground_state": ["The learned potential PET-OMat, first guess at the structure, which DFT may not use (40 atoms): 12 s on 4 vCPUs (Intel Xeon).", "r²SCAN single point, 2 runs (40 atoms): 17 s (24 k-points, spin-polarised) and 21 s (96 k-points) on 16 vCPUs (AMD EPYC).", "r²SCAN relaxation (40 atoms, 24 k-points, 8 steps): 19 s on 16 vCPUs (AMD EPYC).", "r²SCAN single point with band energies, 2 runs (40 atoms, 45 k-points): 20 s (bands at 24 k-points) and 29 s (bands at 64 k-points) on 16 vCPUs (AMD EPYC).", "Together these used 29 vCPU-minutes."]}}